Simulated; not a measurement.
{"formula": "Hf2TaPt9", "space_group": "P4/mmm", "property": "orbital make-up of the electronic states", "method": {"name": "r²SCAN, with Löwdin's projections of the states", "program": "our DFT code", "known_error": "In our tests on 61 crystals, our DFT code and VASP agreed within 0.05 eV on a centre and 1 point on a share nine times in ten, but another choice of orbitals often changes a share by 10 to 60% of itself, and typically moves a centre by 0.1 eV, or by 0.3 for an early metal's d and 0.7 for a metal's p."}, "notes": ["Our DFT code projects the states on free atoms' orbitals, made orthogonal by Löwdin's method, and our own script averages over energy, so counts and shares are approximate.", "A shell's centre is the mean energy of the middle 80% of its filled states, over all its element's atoms, and its marks are the means around their 10% and 90% points. Its count includes its share of the bonds, so a formally empty shell has one too.", "Energies are from the Fermi level, and states are counted down to −12 eV, or −17 for Hf 5d and Ta 5d. A shell may have gaps between its marks, so its centre is a mean and needn't be a level. Weight in a distant band can pull a mark far out, and the centre too.", "Densities of states are of both spins, and are converged to about 5%, except beside narrow peaks and in dips. Those at the Fermi level are averaged over about 0.1 eV, so beside a steep edge they take in its tail.", "The rest of the states lies in shells that aren't named, such as most elements' outer s, or in no orbital, as between the atoms. Most metals' empty p shells aren't projected on, so their neighbours' counts and shares take in part of that weight.", "These states are calculated without spin–orbit coupling, which would split Hf 5d, Pt 5d and Ta 5d."], "values": {"filled_shells": {"Hf 5d": {"electrons_per_atom": 2.9, "centre_eV": -4.89, "lower_mark_eV": -7.5, "upper_mark_eV": -2.2}, "Ta 5d": {"electrons_per_atom": 3.8, "centre_eV": -4.6, "lower_mark_eV": -7.5, "upper_mark_eV": -0.9}, "Pt 5d": {"electrons_per_atom": 8.9, "centre_eV": -4.68, "lower_mark_eV": -7.0, "upper_mark_eV": -2.2}}, "states_at_the_fermi_level_per_eV_per_atom": 0.54, "mean_states_per_eV_per_atom_in_ranges_from_the_fermi_level": {"−1.5 to 0 eV": 0.27, "−0.3 to 0 eV": 0.28, "0 to 0.3 eV": 0.79, "0 to 1.5 eV": 1.12}, "shares_at_the_fermi_level_percent": {"Ta 5d": 35, "Pt 5d": 31, "Hf 5d": 12, "the rest": 21}, "states_at_the_fermi_level_per_eV_per_atom_of_its_element": {"Hf 5d": 0.4, "Ta 5d": 2.3, "Pt 5d": 0.22}}, "structure": {"cell": {"a": 3.99, "c": 12.018}, "sites": [["Hf", "2g", 0, 0, 0.3336], ["Ta", "1a", 0, 0, 0], ["Pt", "1c", 0.5, 0.5, 0], ["Pt", "2e", 0, 0.5, 0.5], ["Pt", "2h", 0.5, 0.5, 0.3315], ["Pt", "4i", 0, 0.5, 0.1632]], "relaxed_in": "r²SCAN", "starting_structure": "a calculated one from the Alexandria database"}, "ground_state": {"method": "r²SCAN", "program": "our DFT code", "energy_above_hull_meV_per_atom": 76, "magnetic_order": "none"}, "notes_on_the_results": {"notes": ["Within 1.5 eV of the Fermi level the density of states, per eV and atom and averaged over about 0.1 eV, is highest (1.57) at +0.65 eV. It stays above half of that from +0.12 to +1.33 eV. Within 1.5 eV of the Fermi level it is lowest (0.031) at −0.60 eV."]}, "run_times": {"this_property": ["Our DFT code, r²SCAN single point with density of states (12 atoms, 243 k-points, 1,734-point k-mesh for the density of states): 39 s on 16 vCPUs (AMD EPYC)."]}}